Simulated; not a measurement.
{"material": "amorphous Si₇₅B₂₅ oxynitride with 47% N", "nominal_atomic_percent": {"B": 9.93, "N": 28.34, "O": 31.95, "Si": 29.78}, "how_its_cells_were_made": "The learned potential PET-MAD-S 1.6 cooled 6 melts of about 98 atoms (starting temperature 4100 to 4500 K) at 110 to 120 K/ps, with its pressure corrected to DFT's, to 45% of their starting temperature, and then to 300 K in a few ps. VASP, in r²SCAN+rVV10 without spin, then relaxed each glass's atoms and volume at 0 K. Springs kept the hot anions from pairing. So fast a quench leaves more disorder than a real glass has, and the composition may really crystallise or unmix.", "caution": "Some of these results are doubtful; see the notes after them.", "cell": "Number 4 of 6. One cell's values scatter about the glass's.", "atoms_in_the_cell": {"B": 9, "N": 27, "O": 31, "Si": 29}, "structure": {"method": "A learned potential's quench, last relaxed in r²SCAN+rVV10 by our DFT code.", "cubic_cell_side_angstrom": 10.705, "positions_angstrom": {"B": [[9.6, 0.14, 8.44], [2.66, 1.16, 3.58], [3.23, 10.43, 7.06], [1.21, 5.73, 1.51], [6.6, 3.43, 6.9], [5.07, 1.55, 6.51], [1.24, 9.93, 8.77], [5.06, 3.57, 0.8], [6.79, 4.96, 8.09]], "N": [[3.55, 9.23, 6.42], [10.49, 9.8, 8.69], [6.64, 6.15, 4.1], [6.19, 4.83, 6.71], [5.84, 6.53, 1.16], [4.22, 8.57, 10.66], [2.19, 10.68, 8.05], [9.62, 3.18, 10.12], [6.71, 8.66, 10.28], [6.16, 0.74, 3.42], [1.18, 2.32, 9.09], [4.44, 7.08, 5.73], [4.88, 2.14, 0.96], [8.84, 1.16, 8.35], [5.72, 8.57, 2.58], [1.5, 9.03, 10.1], [1.79, 4.92, 2.57], [5.48, 3.16, 3.44], [6.67, 6.03, 9.07], [10.57, 5.55, 1.11], [5.68, 8.72, 8.01], [9.03, 7.26, 3.0], [6.17, 2.25, 6.12], [8.26, 5.6, 0.64], [2.31, 6.61, 0.99], [7.37, 3.6, 8.14], [3.96, 0.97, 6.9]], "O": [[2.78, 6.97, 8.99], [6.74, 7.35, 6.36], [4.04, 4.43, 1.1], [1.71, 7.1, 6.58], [6.16, 4.02, 0.13], [0.3, 0.61, 0.35], [1.98, 2.71, 6.88], [1.35, 4.93, 8.06], [8.41, 7.92, 8.05], [5.19, 0.26, 9.67], [2.46, 2.5, 3.48], [8.87, 3.18, 1.83], [9.97, 3.45, 7.45], [4.16, 6.24, 3.14], [3.74, 2.28, 9.15], [8.96, 8.76, 5.48], [0.99, 2.88, 1.17], [9.69, 8.07, 0.34], [0.18, 7.09, 8.81], [6.0, 9.44, 5.19], [3.73, 0.69, 2.92], [8.88, 6.28, 5.7], [1.79, 9.58, 1.97], [7.99, 9.73, 3.35], [0.01, 2.86, 3.62], [1.82, 0.28, 4.21], [9.04, 4.73, 3.78], [10.6, 9.43, 3.61], [2.19, 8.27, 4.29], [8.17, 2.36, 4.36], [2.9, 0.5, 0.21]], "Si": [[1.29, 3.3, 2.73], [5.19, 8.59, 6.35], [9.36, 4.28, 0.71], [2.56, 1.73, 8.1], [0.35, 2.21, 10.54], [1.52, 6.5, 8.08], [5.29, 9.39, 9.52], [5.68, 8.19, 0.87], [2.77, 7.71, 10.45], [0.84, 3.42, 7.83], [1.48, 9.54, 3.57], [2.88, 7.84, 5.71], [8.38, 6.09, 4.12], [9.16, 3.19, 3.41], [9.17, 8.8, 3.83], [6.91, 7.74, 8.8], [6.54, 2.19, 4.31], [5.66, 6.81, 2.86], [8.36, 7.62, 6.44], [8.89, 2.83, 8.55], [4.19, 1.32, 10.38], [5.83, 6.1, 5.64], [1.61, 10.37, 0.6], [6.68, 5.55, 0.07], [9.35, 6.75, 1.32], [3.28, 5.52, 2.0], [10.55, 8.38, 9.72], [4.99, 1.75, 2.63], [6.38, 9.8, 3.63]]}}, "density": {"method": "The volume that VASP's r²SCAN+rVV10 gave after the learned potential's quench.", "known_error": "It was 4% from the measured density (root mean square) in 45 oxide glasses and dense films.", "g_per_cm3": 2.42}, "thermal_conductivity": {"method": "Calculated by the harmonic theory of Allen and Feldman, in r²SCAN+rVV10 without spin, by our plane-wave PAW DFT code. That relaxed the cell's atoms again at its volume, to 0.003 eV/Å, and found its force constants by perturbation theory, at 500 eV and Γ. They were interpolated to 4×4×4 wavevectors, with the long-ranged forces of the Born charges. A mode's diffusivity sums its couplings to the others by the heat flux, and we gave that sum's delta function a Gaussian's standard deviation of 1.9 meV, which is four spacings of the lower half of the modes. The modes have Bose–Einstein statistics, and the structure is frozen at every temperature. Anharmonicity, the long free paths of sound waves, any electrons' heat and a film's interfaces are left out.", "known_error": "It usually reads low, and it failed its check on films. For about 55 bulk oxide glasses at room temperature, it gave a median 0.8 of the measured value, and 0.65 to 1.1 for eight in ten. About a quarter of those were measured as diffusivities, which we multiplied by our own heat capacities. For 19 oxide and nitride films the median was 0.8 too, but that range was 0.5 to 1.6, and it predicted the changes between one laboratory's films no better than assuming none. In–Zn and In–Ga–Zn oxides read 0.45 to 0.75, and no oxide of Hf or Zr could be checked. Other temperatures are nearly unchecked, and the cold values can be much lower still, as Si₃N₄'s was at 100 K.", "at_300_k_w_per_m_k": 0.994, "along_x_y_and_z_at_300_k_w_per_m_k": [1.0, 1.07, 0.909], "by_temperature_w_per_m_k": {"100 K": 0.414, "150 K": 0.626, "200 K": 0.784, "250 K": 0.903, "300 K": 0.994, "400 K": 1.12, "500 K": 1.2, "600 K": 1.25}}, "dielectric_response": {"method": "Perturbation theory in r²SCAN+rVV10 by our DFT code, on a shifted 2×2×2 mesh, with the ions' part from the harmonic modes at Γ. One soft mode can dominate that part in a cell.", "known_error": "These weren't themselves checked against measurements. In 356 oxide cells both constants were a median 2% above those of a method in VASP, whose static constant erred by about 25% against measured oxides. That one was 1.6 to 1.8 times too high for five of nine films with much La or Zr, and only 0.4 to 0.6 of the four highest measured constants, those of Nb₂O₅, SrTa₂O₆, LaLuO₃ and a bismuth borate.", "electronic_dielectric_constant": 2.84, "static_dielectric_constant": 5.21, "mean_born_charges_e": {"B": 2.04, "N": -2.11, "O": -1.75, "Si": 3.2}}, "notes_on_the_results": {"caution": ["In this cell, as last relaxed in r²SCAN+rVV10 by our DFT code, boron has only two neighbours within 2 Å at 2 of 9 sites. The learned potential's fast quench often leaves such atoms, which a real glass needn't have. In r²SCAN+rVV10, cells with them typically have a harmonic mode at 1,800 to 2,100 cm⁻¹, which cells without them lack."]}, "run_times": ["r²SCAN+rVV10 relaxation, perturbation theory with a field and Allen–Feldman sums in our DFT code (96 atoms): 332 s on 16 vCPUs (AMD EPYC)."]}